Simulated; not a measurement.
{"material": "amorphous SiO₂/largely crystalline HfO₂ with an oxide layer of 50% Li and 50% Sr", "family": "dipole layers between amorphous silica and largely crystalline hafnia", "design": {"dopant": "Sr", "codopant": "Li", "share": 50}, "added_cations_1e14_per_cm2": {"Li": 3.63, "Sr": 3.63}, "method": "Learned potentials made this structure. NEP89 quenched the two films, and PET-MAD relaxed them, and then, with every mass set to 25 u, melted the middle of the stack at 5000 K, held it at 3200 K for 4.5 ps, cooled it to 1400 K in 9 ps and then to 100 K, and relaxed it. r²SCAN at 500 eV (PAW, Γ point, dipole correction) then relaxed it for up to 12 steps, towards 0.12 eV/Å. Atoms tagged 0 stayed where the potentials put them, and those tagged 2 moved as one body. The undoped stacks' and crystalline oxides' values were calculated beforehand in the DFT code, with the same PAW files. A threshold shift is the vacuum step of a blank, which is the same stack with a layer of HfO₂, less this stack's.", "check_against_measurements": "This method missed its check: for six elements, differences between mean shifts were 0.32 V off, where 0.25 was allowed and predicting no change gives 0.44. That supports a large change's direction, and not its size. The other quantities are unchecked. No measured shift was compared for Li. Measured with Sr alone, in other stacks: the most negative of five caps of unknown dose (Kirsch et al., Applied Physics Letters, 2008), whose shifts were 0.25 to 0.6 V in size (Sivasubramani et al., VLSI Symposium 2007).", "limits": "There is no silicon channel, gate metal or fixed charge, and the layer was put at the interface by hand. The potentials have no explicit long-range electrostatics. PET-MAD's energies favour large dipoles more than r²SCAN's do, so it probably exaggerates differences between layers. The slab's free faces can set its gap. The melt's height is fixed by an assumed volume for each oxide, which the added thickness mostly repeats.", "note": "This is one small glass. Its step scatters from glass to glass by 0.6 to 1.2 V, depending on the layer, so only the mean of many is a prediction. A state's shares are as the DFT code divides it among the atoms, and another division would give other shares.", "zero_of_the_shifts": "The blank only adds HfO₂ to HfO₂, which should shift nothing, yet its vacuum step lies 0.26 ± 0.05 V from that of the stack with no layer, for an unknown cause. So the zero of these shifts is unsure by about that much, and those from the blank were mostly more negative than the measured ones.", "threshold_shift_of_all_cells_V": {"mean": -0.884, "standard_error": 0.082, "cells": 128, "mean_from_the_stack_with_no_layer": -0.619}, "r2SCAN": {"vacuum_step_hafnia_less_silica_eV": -0.784, "slab_gap_eV": 4.445, "highest_filled_state_shares": {"O": 0.94, "Si": 0.04, "Hf": 0.0, "Sr": 0.0, "Li": 0.01}, "lowest_empty_state_shares": {"O": 0.4, "Si": 0.0, "Hf": 0.6, "Sr": 0.0, "Li": 0.0}, "threshold_shift_V": -1.038, "largest_force_left_eV_per_angstrom": 0.08, "dopants": {"Li": {"effective_coordination_number": 3.23, "oxygen_bond_angstrom": 1.963, "share_of_its_oxygens_on_Si": 0.67, "share_of_its_oxygens_on_Hf": 0.53}, "Sr": {"effective_coordination_number": 4.52, "oxygen_bond_angstrom": 2.508, "share_of_its_oxygens_on_Si": 0.68, "share_of_its_oxygens_on_Hf": 0.53}}, "Si_O_Si_bridges": 41, "oxygens_on_one_Si": 14, "O_O_bonds": 0}, "structure_from_the_learned_potentials": {"cell_angstrom": [10.5, 10.5, 28.0], "elements": "O O Si O O O O O O Si Si Si Si O O Si O Si O O O Si Si O O Si O O Si O O O O Si O Si Si O O Si O O O O O O O O Si O O O Si O O O O Si Si Si Si O Si Si O O O O O Si O O Hf O O Hf O Hf Hf O O O Hf Hf O O Hf O Hf O Hf O O O Hf O Hf O O O O O Hf O O O O O O O O O O O O O O O O Hf O O Hf Hf O O O Hf O O Hf Hf O O O Hf O O Hf Hf O Hf Hf Hf Sr Li O Sr Sr Li O Li Sr O O O Li O", "tags": "11001001010010001110111011101010100111100110100101100101011000010011101021212121212121112222221211111221222211121111211111121122221122221221212211111111111111", "positions_angstrom": [[10.471, 2.45, 12.949], [4.573, 8.597, 9.755], [0.344, 5.976, 6.066], [9.718, 9.804, 5.255], [4.125, 2.667, 10.199], [4.152, 6.838, 7.753], [7.251, 0.693, 5.139], [0.358, 5.686, 9.668], [0.529, 8.757, 7.374], [7.224, 10.221, 12.405], [0.458, 9.596, 8.746], [3.5, 6.407, 6.326], [5.318, 5.424, 11.725], [6.832, 5.11, 6.616], [0.654, 3.058, 7.798], [5.507, 4.121, 6.485], [7.089, 0.098, 9.542], [9.524, 8.447, 11.126], [8.206, 5.413, 9.123], [6.113, 8.684, 7.759], [1.256, 2.55, 10.262], [5.36, 3.411, 9.59], [9.42, 5.558, 10.264], [4.323, 5.068, 5.87], [0.471, 8.517, 11.872], [1.844, 9.258, 11.357], [3.808, 4.994, 12.137], [5.189, 3.599, 7.993], [0.308, 2.072, 9.113], [5.562, 2.706, 5.613], [6.519, 4.958, 12.636], [8.28, 10.356, 7.342], [7.648, 1.148, 11.682], [6.818, 10.139, 8.026], [4.544, 0.043, 5.223], [10.425, 4.076, 12.821], [2.863, 4.273, 13.287], [5.695, 9.65, 12.006], [9.67, 9.152, 9.665], [5.759, 1.071, 5.776], [3.595, 9.379, 7.373], [5.468, 7.084, 11.748], [6.827, 2.774, 9.851], [9.48, 6.137, 6.996], [1.402, 4.723, 12.618], [8.721, 3.647, 7.347], [3.735, 7.748, 5.364], [1.739, 9.237, 9.727], [0.486, 8.895, 5.739], [9.238, 1.888, 9.601], [8.934, 6.933, 11.08], [1.92, 6.02, 6.544], [4.563, 8.34, 8.177], [9.397, 4.495, 11.588], [1.916, 9.595, 5.295], [5.382, 4.971, 10.159], [0.292, 7.362, 5.17], [4.75, 8.478, 11.349], [7.758, 1.499, 10.086], [8.717, 0.44, 5.871], [3.476, 9.358, 5.745], [0.119, 4.393, 5.588], [10.071, 3.192, 6.582], [1.103, 9.673, 15.479], [9.642, 1.796, 5.87], [0.574, 0.648, 8.37], [2.873, 2.636, 13.149], [1.907, 0.259, 11.925], [3.233, 4.853, 14.715], [8.234, 5.179, 7.484], [8.336, 9.118, 12.001], [5.866, 0.78, 7.372], [6.445, 5.925, 21.334], [6.432, 0.534, 19.256], [4.696, 7.039, 21.043], [6.515, 7.184, 17.232], [6.444, 4.552, 22.806], [4.8, 4.546, 18.634], [1.198, 3.262, 22.434], [6.465, 5.864, 19.202], [2.947, 4.553, 22.805], [7.643, 0.307, 16.908], [8.196, 8.512, 22.43], [1.421, 1.253, 13.629], [1.199, 9.767, 20.847], [9.916, 0.018, 19.147], [8.1, 4.673, 18.718], [8.996, 3.288, 17.608], [2.945, 5.925, 21.332], [2.946, 9.802, 22.806], [9.946, 0.679, 21.33], [9.946, 4.555, 22.807], [2.946, 2.112, 22.861], [6.446, 7.362, 22.859], [7.299, 2.225, 16.816], [1.198, 4.516, 20.85], [9.984, 7.04, 16.981], [9.93, 5.511, 19.222], [6.222, 8.586, 18.611], [8.827, 2.226, 15.407], [1.483, 2.238, 15.552], [8.194, 4.517, 20.851], [8.196, 3.261, 22.434], [3.137, 8.611, 18.358], [9.946, 2.114, 22.858], [2.945, 7.361, 22.857], [4.696, 1.79, 21.044], [9.946, 7.364, 22.858], [0.624, 5.265, 16.821], [0.445, 7.767, 18.453], [5.452, 8.088, 15.884], [8.194, 9.766, 20.846], [7.214, 0.092, 13.935], [4.313, 0.546, 17.062], [6.504, 3.377, 18.384], [2.816, 0.62, 19.18], [8.196, 7.041, 21.042], [2.964, 5.517, 19.137], [3.715, 3.296, 17.532], [2.598, 1.674, 17.295], [0.739, 8.092, 15.704], [0.014, 10.47, 14.588], [8.025, 9.863, 18.622], [6.446, 0.676, 21.333], [8.442, 8.314, 17.302], [1.067, 2.837, 18.067], [9.945, 9.805, 22.8], [1.197, 8.512, 22.43], [4.696, 9.763, 20.849], [1.198, 1.793, 21.043], [4.64, 9.897, 18.672], [1.208, 4.658, 18.704], [4.697, 4.514, 20.848], [6.447, 2.112, 22.86], [6.447, 9.803, 22.805], [4.696, 8.509, 22.432], [8.179, 5.849, 17.035], [8.196, 1.792, 21.042], [2.946, 0.676, 21.334], [1.314, 9.482, 18.799], [1.196, 7.042, 21.041], [10.336, 3.37, 15.999], [9.945, 5.927, 21.334], [4.697, 3.261, 22.432], [2.396, 4.595, 9.816], [2.79, 1.816, 11.061], [3.214, 8.518, 11.891], [7.545, 2.941, 13.477], [3.216, 6.913, 16.065], [8.7, 0.259, 15.15], [5.075, 5.678, 17.042], [4.61, 3.941, 15.728], [5.05, 10.274, 14.928], [1.278, 10.382, 16.972], [9.859, 4.502, 14.302], [2.489, 10.063, 14.697], [7.512, 6.576, 12.379], [6.057, 2.666, 15.419]]}, "structure_after_r2SCAN": {"cell_angstrom": [10.5, 10.5, 28.0], "elements": "O O Si O O O O O O Si Si Si Si O O Si O Si O O O Si Si O O Si O O Si O O O O Si O Si Si O O Si O O O O O O O O Si O O O Si O O O O Si Si Si Si O Si Si O O O O O Si O O Hf O O Hf O Hf Hf O O O Hf Hf O O Hf O Hf O Hf O O O Hf O Hf O O O O O Hf O O O O O O O O O O O O O O O O Hf O O Hf Hf O O O Hf O O Hf Hf O O O Hf O O Hf Hf O Hf Hf Hf Sr Li O Sr Sr Li O Li Sr O O O Li O", "tags": "11001001010010001110111011101010100111100110100101100101011000010011101021212121212121112222221211111221222211121111211111121122221122221221212211111111111111", "positions_angstrom": [[10.139, 2.543, 12.823], [4.49, 8.583, 9.747], [0.344, 5.976, 6.066], [9.718, 9.804, 5.255], [4.06, 2.686, 10.205], [4.152, 6.838, 7.753], [7.251, 0.693, 5.139], [0.242, 5.749, 9.636], [0.529, 8.757, 7.374], [7.1, 10.27, 12.398], [0.458, 9.596, 8.746], [3.5, 6.407, 6.326], [5.101, 5.454, 11.73], [6.832, 5.11, 6.616], [0.654, 3.058, 7.798], [5.507, 4.121, 6.485], [7.058, 0.119, 9.535], [9.43, 8.525, 11.134], [8.101, 5.473, 9.083], [6.113, 8.684, 7.759], [1.174, 2.577, 10.271], [5.294, 3.438, 9.599], [9.297, 5.651, 10.218], [4.323, 5.068, 5.87], [0.377, 8.548, 11.892], [1.734, 9.328, 11.389], [3.567, 5.033, 12.085], [5.189, 3.599, 7.993], [0.265, 2.067, 9.107], [5.562, 2.706, 5.613], [6.278, 4.994, 12.672], [8.28, 10.356, 7.342], [7.584, 1.173, 11.67], [6.818, 10.139, 8.026], [4.544, 0.043, 5.223], [10.13, 4.165, 12.746], [2.553, 4.378, 13.228], [5.62, 9.687, 11.908], [9.64, 9.207, 9.666], [5.759, 1.071, 5.776], [3.595, 9.379, 7.373], [5.284, 7.103, 11.766], [6.769, 2.81, 9.885], [9.48, 6.137, 6.996], [1.111, 4.798, 12.523], [8.721, 3.647, 7.347], [3.735, 7.748, 5.364], [1.703, 9.241, 9.756], [0.486, 8.895, 5.739], [9.182, 1.893, 9.56], [8.81, 7.029, 11.026], [1.92, 6.02, 6.544], [4.563, 8.34, 8.177], [9.141, 4.593, 11.501], [1.916, 9.595, 5.295], [5.255, 4.997, 10.17], [0.292, 7.362, 5.17], [4.641, 8.52, 11.343], [7.707, 1.529, 10.081], [8.717, 0.44, 5.871], [3.476, 9.358, 5.745], [0.119, 4.393, 5.588], [10.071, 3.192, 6.582], [0.533, 9.88, 15.439], [9.642, 1.796, 5.87], [0.574, 0.648, 8.37], [2.58, 2.735, 13.164], [1.717, 0.336, 11.934], [2.831, 5.05, 14.632], [8.234, 5.179, 7.484], [8.264, 9.196, 12.042], [5.866, 0.78, 7.372], [5.725, 6.206, 21.283], [5.726, 0.803, 19.208], [3.977, 7.319, 20.992], [5.852, 7.454, 17.168], [5.724, 4.832, 22.755], [4.124, 4.832, 18.572], [0.478, 3.542, 22.383], [5.776, 6.136, 19.152], [2.227, 4.833, 22.754], [6.973, 0.571, 16.861], [7.477, 8.792, 22.379], [1.06, 1.381, 13.575], [0.479, 10.047, 20.796], [9.2, 0.333, 19.096], [7.42, 4.952, 18.656], [8.41, 3.616, 17.568], [2.225, 6.206, 21.281], [2.226, 10.082, 22.755], [9.226, 0.959, 21.279], [9.226, 4.835, 22.756], [2.227, 2.392, 22.81], [5.727, 7.642, 22.808], [6.768, 2.501, 16.758], [0.478, 4.796, 20.799], [9.312, 7.305, 16.994], [9.233, 5.84, 19.152], [5.509, 8.852, 18.545], [8.366, 2.419, 15.421], [0.994, 2.454, 15.456], [7.475, 4.797, 20.8], [7.477, 3.542, 22.383], [2.422, 8.898, 18.333], [9.227, 2.394, 22.807], [2.226, 7.641, 22.806], [3.977, 2.07, 20.993], [9.227, 7.645, 22.807], [-0.029, 5.546, 16.775], [-0.257, 8.084, 18.449], [4.877, 8.332, 15.755], [7.475, 10.046, 20.795], [6.921, 0.199, 13.903], [3.672, 0.757, 16.992], [5.855, 3.673, 18.252], [2.133, 0.915, 19.123], [7.476, 7.321, 20.992], [2.263, 5.757, 19.084], [3.148, 3.519, 17.462], [2.021, 1.922, 17.223], [0.081, 8.327, 15.695], [-0.463, 10.69, 14.46], [7.323, 10.13, 18.588], [5.726, 0.956, 21.282], [7.767, 8.584, 17.289], [0.464, 3.137, 17.929], [9.226, 10.085, 22.749], [0.478, 8.792, 22.379], [3.976, 10.044, 20.798], [0.478, 2.073, 20.992], [3.942, 10.151, 18.641], [0.511, 4.939, 18.664], [3.977, 4.794, 20.797], [5.727, 2.392, 22.809], [5.727, 10.083, 22.754], [3.977, 8.79, 22.381], [7.495, 6.12, 16.967], [7.476, 2.073, 20.991], [2.226, 0.956, 21.283], [0.613, 9.792, 18.744], [0.476, 7.322, 20.99], [9.858, 3.586, 15.992], [9.226, 6.207, 21.283], [3.977, 3.541, 22.381], [2.265, 4.61, 9.76], [2.702, 1.866, 11.093], [3.124, 8.634, 11.924], [7.225, 2.958, 13.396], [2.624, 7.192, 15.834], [8.264, 0.483, 15.192], [4.381, 5.978, 16.997], [4.143, 4.156, 15.688], [4.702, 10.59, 14.938], [0.607, 10.658, 16.904], [9.522, 4.61, 14.196], [1.98, 10.17, 14.726], [7.393, 6.5, 12.324], [5.569, 2.815, 15.299]]}, "run_times": ["melt and quench of 2 cells with the learned potential PET-MAD, 64 runs (158 atoms): 2,682 to 5,552 s each on 4 vCPUs (AMD EPYC, Intel Xeon).", "r²SCAN relaxation, 128 runs (158 atoms): 75 to 1,528 s each on 16 vCPUs (AMD EPYC, Intel Xeon).", "HSE06 single point, 4 runs (158 atoms): 374 to 922 s each on 16 vCPUs (AMD EPYC, Intel Xeon)."]}